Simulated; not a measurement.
{"formula": "Al2O3", "space_group": "R-3c", "property": "point defect", "of": {"defect": "B on O's site"}, "method": {"name": "r²SCAN supercell at one k-point, searched from several starting structures in PBEsol, corrected for its size, and set against HSE06's band edges, with the energies of the states that are stable or nearly so from a larger supercell of 190 atoms", "program": "VASP 6.6.1, with our DFT code for the band edges and the permittivity, and pydefect 0.10.1 for the correction", "known_error": "This sort of defect wasn't checked systematically, but donors' levels deeper than 0.1 eV were 0.4 eV from measured ones on average, and anion vacancies' 0.6 eV; formation energies were 0.5 eV off for Schottky and Frenkel pairs, nearly all in halides, and a like calculation of neutral oxygen vacancies was 0.8 eV off; those tests had no larger supercell."}, "notes": ["Charges from +3 to −3 were calculated, in a supercell of 80 atoms whose images lie 9.5 Å apart. There, at one mean-value k-point, away from Γ, VASP relaxed 40 defect structures with PBEsol, and then, with r²SCAN, the best at each charge that the defect held. A relaxation stops, often at its first step in the second functional, once it is predicted to gain under 4 meV more in the first or 8 meV in the second, and that gain is counted. One that runs out of steps may have up to 50 meV left. The size correction (after Kumagai and Oba) uses a static permittivity of 9.3 to 11.3 by axis.", "The remaining notes are on the crystal's structure and ground state.", "The gap in r²SCAN is typically 20 to 30% too narrow, by our tests."], "caution": "Some of these results are doubtful; see the notes after them.", "structure": {"cell": {"a": 4.759, "c": 12.995}, "sites": [["Al", "12c", 0, 0, 0.1481], ["O", "18e", 0.3064, 0, 0.25]], "relaxed_in": "r²SCAN", "starting_structure": "a measured one from the Crystallography Open Database"}, "values": {"host_band_gap_eV": 8.09, "stable_charges": [3, 2, 1, 0, -1, -2, -3], "further_charges_may_be_stable": true, "transition_levels": [{"charges": "+3/+2", "above_valence_band_eV": 3.5, "below_conduction_band_eV": 4.6}, {"charges": "+2/+1", "above_valence_band_eV": 4.44, "below_conduction_band_eV": 3.65}, {"charges": "+1/0", "above_valence_band_eV": 4.61, "below_conduction_band_eV": 3.48}, {"charges": "0/-1", "above_valence_band_eV": 5.15, "below_conduction_band_eV": 2.95}, {"charges": "-1/-2", "above_valence_band_eV": 6.27, "below_conduction_band_eV": 1.82}, {"charges": "-2/-3", "above_valence_band_eV": 7.8, "below_conduction_band_eV": 0.29}], "formation_energy_with_fermi_level_at_valence_band_top_eV": {"+3": -6.28, "+2": -2.79, "+1": 1.65, "0": 6.27, "-1": 11.41, "-2": 17.69, "-3": 25.49}, "formation_energy_with_fermi_level_in_mid_gap_eV": 5.31, "growth_for_these_energies": {"favours_the_defect": "most", "chemical_potentials_from_elements_at_0_K_eV": {"B": -0.1, "O": -5.51}, "in_equilibrium_with": ["elemental Al", "solid Al₂₃B₅₀ from the Materials Project"]}, "unpaired_electrons": {"+3": 0, "+2": 1, "+1": 0, "0": 1, "-1": 0, "-2": 1, "-3": 0}, "capture_of_a_carrier": {"charge_before": 1, "captures": "hole", "zero_phonon_line_eV": 4.44, "relaxation_energy_eV": 1.45, "mean_phonon_energy_meV": 90, "huang_rhys_factor": 16.1, "classical_barrier_to_nonradiative_capture_eV": 1.55, "emission_peak_if_radiative_eV": 2.99, "emission_width_at_300_K_eV": 0.88}}, "ground_state": {"method": "r²SCAN", "program": "our DFT code", "energy_above_hull_meV_per_atom": 0, "magnetic_order": "none"}, "notes_on_the_results": {"notes": ["Aligned by the mean electrostatic potential, HSE06's valence-band top lies 0.89 eV below r²SCAN's, and its conduction-band bottom 0.05 eV above r²SCAN's, whose gap is 7.16 eV with the supercell's settings. Unless it is said below, a deep level stays put while those edges move, so its depth changes by that edge's shift.", "With r²SCAN, VASP also relaxed the states that are stable or nearly so in a larger supercell, of 190 atoms whose images lie 12.7 Å apart, and corrected them likewise. That changed their energies by +0.03 eV at +3, +0.05 eV at +2, +0.03 eV at +1, −0.08 eV at 0, −0.16 eV at −1, −0.21 eV at −2 and −0.25 eV at −3. The results include those changes, while the structures, the relaxation that follows a capture and any other state's energy are the first cell's. Counting from the valence-band top, the first cell alone gave (+3/+2) at 3.47 eV; (+2/+1) at 4.46 eV; (+1/0) at 4.73 eV; (0/−1) at 5.22 eV; (−1/−2) at 6.33 eV; (−2/−3) at 7.84 eV. A still larger cell might move (+1/0) by up to as much again, either way.", "At a charge of −3, it has 4 Al at 1.85 to 1.92 Å, where O had 4 Al at 1.86 to 1.97 Å. At a charge of −2, with one unpaired electron and 60% of the atoms' spin on one B, it has 4 Al at 1.90 to 1.98 Å, where O had 4 Al at 1.86 to 1.97 Å. At a charge of −1, it has 4 Al at 1.94 to 2.04 Å, where O had 4 Al at 1.86 to 1.97 Å. At a charge of 0, with one unpaired electron and 58% of the atoms' spin on one B, it has 4 Al at 1.97 to 2.14 Å, where O had 4 Al at 1.86 to 1.97 Å. At a charge of +1, it has 2 O at 1.62 to 1.68 Å and 2 Al at 2.02 to 2.09 Å, where O had 4 Al at 1.86 to 1.97 Å (of which 2 Al are now 2.07 to 2.94 Å away), and lies 1.0 Å off the site.", "At a charge of +1 the defect can capture a hole from the valence-band top, which frees 4.44 eV. The atoms then move, by 1.4 amu^½ Å in mass-weighted distance, and give 1.45 eV to phonons, so the emission peaks at 2.99 eV. Of that relaxation, 0.47 eV is the correction for the cell's size, mostly for the ions' polarisation beyond it. The motion and its forces are only those within the cell. By the forces that set off that motion, the phonons' mean energy is 90 meV, and so the Huang–Rhys factor is 16. That makes the band 0.85 eV wide at half its height in the cold, and 0.88 eV at 300 K. The two states' parabolas cross 1.5 eV up, which is the classical barrier to capture without light. Any error in HSE06's gap passes into these energies. Stiff modes rule the phonons' mean energy, so the Huang–Rhys factor is a lower bound. The hole is taken from its band's edge, though by this method it first traps itself in this crystal, by 0.81 eV, which would lower the zero-phonon line by as much. In our tests in GaN, this method's emission peaks were 0.15 to 0.9 eV too low.", "That near the conduction-band bottom, and at so high a charge, (−2/−3) may not lie in the gap at all, given the error of the correction for the cell's size.", "O₂ is taken as no richer than at 1000 K and 1 bar, and all else is at 0 K. With the Fermi level less than 2.09 eV above the valence-band top its energy is below zero, so it would form until it had pushed the Fermi level back.", "The size correction reaches 2.1 eV in the first supercell, so the energy at a charge of +3 and −3 is less sure. The charge +1 is stable by only 0.09 eV, which is within this method's error, so it may not be stable at all. Its structure at a charge of +3 and +2 isn't described here, and may differ by bonds that are broken or made. No charge more positive than +3 was calculated, though it may reach one, so a level may be missing, and the formation energy too high. Only the nearest neighbours are listed, so longer bonds may be left out. HSE06 often makes so wide a gap too narrow, by a few tenths of an eV or, in the widest, by over 2 eV, so levels may lie further from one edge or both than is given, and one just inside the true gap may be missed. The edges' error also passes into the formation energies of charged states, and of those with a shallow or localised carrier.", "The functionals r²SCAN and HSE06 agree that this defect can turn positive (a donor level) or negative (an acceptor level), and that it is stable at a charge of +3, +2, +1, 0, −1, −2 and −3. A level counts here however deep it is, and needn't dope the crystal. Further charges may be stable in each. Of the levels that can be compared, (0/−1) differs most: r²SCAN and HSE06 put it 64% and 61% of the way up their gaps, and differ by 3% of the gap. These results aren't independent: the hybrid starts from r²SCAN's structures and spins and tries no other charge, and r²SCAN takes HSE06's band edges. The defect wasn't calculated in DD-RSH-CAM."]}, "run_times": {"this_property": ["Our DFT code, r²SCAN single point (10 atoms, 100 k-points): 6 s on 4 vCPUs (Intel Xeon).", "Our DFT code, HSE06 single point with band energies (10 atoms, 4×4×4 k-mesh, bands at 1 k-point): 9 s on 16 vCPUs (AMD EPYC).", "Our DFT code, r²SCAN single point with band energies (10 atoms, 6×6×6 k-mesh, bands at 4 k-points): 5 s on 4 vCPUs (Intel Xeon).", "Our DFT code, r²SCAN DFPT Γ-point phonons, permittivity and Born charges with their ground state (10 atoms, 100 k-points, further k-points of its own for the field's response): 9 s on 16 vCPUs (AMD EPYC).", "pydefect, finite-size charge corrections, 51 runs: 2 to 3 s each on 4 vCPUs (AMD EPYC), summing to 1.9 min.", "Its runs, timed or not, include those on the perfect crystal, and any on an element, but not those behind its hull of competing phases."]}}